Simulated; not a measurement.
{"formula": "ZnThN2", "space_group": "R-3m", "property": "Bader charges", "method": {"name": "r²SCAN, with Bader's analysis of the density", "program": "our DFT code", "known_error": "In our tests on over 100 crystals, our DFT code's and VASP's mean charges of an element differed by 0.01 e in the median, and by about 0.3 e at most, in perchlorates, where our DFT code's match a calculation with all the electrons."}, "notes": ["A Bader charge is not an oxidation state: in a salt it's usually smaller, and in an alloy it also counts how the atoms share the space.", "Our own script averages the atoms' charges, and gives any maximum of the density on a bond between two like atoms of a non-metal or metalloid to those atoms.", "The values leave out spin–orbit coupling.", "The remaining notes are on the crystal's structure and ground state.", "The gap in r²SCAN is typically 20 to 30% too narrow, by our tests.", "With spin–orbit coupling a gap in r²SCAN is usually too narrow, so it needn't be nearer the real one than the gap without."], "values": {"mean_charges_e": {"Zn": 0.83, "Th": 2.53, "N": -1.68}, "mean_basin_volumes_Å3": {"Zn": 19.6, "Th": 19.5, "N": 16.9}}, "structure": {"cell": {"a": 3.819, "c": 17.323}, "sites": [["Zn", "3a", 0, 0, 0], ["Th", "3b", 0, 0, 0.5], ["N", "6c", 0, 0, 0.1043]], "relaxed_in": "r²SCAN", "starting_structure": "a calculated one from the Alexandria database"}, "ground_state": {"method": "r²SCAN", "program": "our DFT code", "energy_above_hull_meV_per_atom": 0, "magnetic_order": "none"}, "run_times": {"this_property": ["Our DFT code, r²SCAN single point with Bader charges (4 atoms, 500 k-points): 4 s on 4 vCPUs (AMD EPYC)."]}}